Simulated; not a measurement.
{"formula": "C7H19IN2", "space_group": "P2_1", "property": "spin–orbit splittings at the band edges", "method": {"name": "r²SCAN with spin–orbit coupling", "program": "dft", "known_error": "In our tests on 11 semiconductors with no atom heavier than tellurium, r²SCAN's split-off energies were typically 5% under the measured ones (in Carrier and Wei, arXiv:cond-mat/0403409), while its gaps are usually too narrow, and its spin splittings have had only one test against measurement (Sakano et al., arXiv:1205.3005)."}, "notes": ["The bands, and so the gap, were made self-consistent with spin–orbit coupling, with no atom moved.", "Coordinates of k are in the reciprocal axes of the conventional cell.", "The remaining notes are on the crystal's structure and ground state.", "In a crystal of molecules, the gap in r²SCAN+rVV10 was typically 35 to 45% narrower than by G₀W₀ in our tests.", "With spin–orbit coupling a gap in r²SCAN+rVV10 is usually too narrow, so it needn't be nearer the real one than the gap without."], "values": {"r²SCAN_gap_without_the_coupling_eV": 5.22, "r²SCAN_gap_with_the_coupling_eV": 4.98, "valence_top_at": "near k = (0.4, 0, −0.04)", "conduction_bottom_at": "Γ", "valence_spin_splitting_meV": 32, "valence_spin_splitting_coefficient_α_eV_Å": 0.19, "conduction_spin_splitting_meV": 0, "conduction_spin_splitting_coefficient_α_eV_Å": "under 0.05"}, "structure": {"cell": {"a": 5.43, "b": 18.203, "c": 5.395, "beta": 97.83}, "sites": [["C", "2a", 0.052, 0, 0.3009], ["C", "2a", 0.0922, 0.0627, 0.4891], ["C", "2a", 0.0984, 0.6425, 0.2013], ["C", "2a", 0.1402, 0.581, 0.3936], ["C", "2a", 0.2591, 0.9142, 0.0168], ["C", "2a", 0.2884, 0.9793, 0.1945], ["C", "2a", 0.3285, 0.659, 0.0797], ["H", "2a", -0.0197, 0.9525, 0.3937], ["H", "2a", 0.055, 0.1276, 0.9444], ["H", "2a", 0.038, 0.6924, 0.2898], ["H", "2a", 0.0937, 0.5149, 0.8524], ["H", "2a", 0.0227, 0.8469, 0.1994], ["H", "2a", 0.1114, 0.9229, 0.8608], ["H", "2a", 0.1577, 0.112, 0.4004], ["H", "2a", 0.1328, 0.7082, 0.7678], ["H", "2a", 0.2043, 0.5312, 0.3064], ["H", "2a", 0.2428, 0.0477, 0.6375], ["H", "2a", 0.2157, 0.7968, 0.0346], ["H", "2a", 0.2914, 0.5965, 0.5406], ["H", "2a", 0.3233, 0.8389, 0.3061], ["H", "2a", 0.3522, 0.0262, 0.0933], ["H", "2a", 0.3887, 0.6087, 0.9925], ["H", "2a", 0.429, 0.7297, 0.8087], ["H", "2a", 0.4375, 0.9672, 0.3476], ["H", "2a", 0.4311, 0.9031, 0.9396], ["H", "2a", 0.4812, 0.6759, 0.2224], ["N", "2a", 0.197, 0.846, 0.1464], ["N", "2a", 0.2802, 0.7193, 0.8998], ["I", "2a", 0.2627, 0.3132, 0.4318]], "relaxed_in": "r²SCAN+rVV10", "starting_structure": "a measured one from the Crystallography Open Database"}, "ground_state": {"method": "r²SCAN+rVV10", "program": "dft", "energy_above_hull_meV_per_atom": 52, "magnetic_order": "none"}, "notes_on_the_results": {"notes": ["Without the coupling, the valence edge at the zone-boundary point k = (0.5, 0, 0) has three levels within 93 meV. With it, the second pair of levels there lies 43 meV lower than the first, and the third 222 meV lower. The closest fit to one threefold level has a split-off energy of 185 meV. That doesn't count as a value, since without the coupling another level lies only 91 meV beyond them, and may be among those pairs.", "Without the coupling, the conduction edge isn't a threefold level that lies clear of the other bands, so it gets no split-off energy.", "Spins at the valence edge: the band's two branches lie 32 meV apart. The edge lies 0.137 Å⁻¹ from the zone-boundary point k = (0.5, 0, 0), where time reversal makes them meet, and 11 meV higher than the band there. Near that point they part by 2αk, with a linear coefficient α of 0.19 eV Å along [3 0 −1] and next to nothing across it. The spins keep mostly to one axis, roughly along [1 0 0]. Their component along it makes up 100% of their squared length, with each direction of k weighted by its splitting squared. Rashba's pattern makes up 8% of the spins' squared length, with the same weights.", "Spins at the conduction edge: the band's two branches lie within 1 meV of each other. Near Γ they have no splitting that is linear in k, or one with a coefficient under 0.05 eV Å. The fit gives about 0.005, which is too small to be resolved here.", "The remaining notes are on the crystal's structure and ground state.", "Its volume ends 7% smaller than in the measured structure from which it began. The calculation leaves out thermal and zero-point expansion."]}, "run_times": {"this_property": ["r²SCAN single point, 2 runs (58 atoms): 6 s (20 k-points) and 43 s (72 k-points) on 16 vCPUs.", "r²SCAN single point with band energies, 2 runs (58 atoms, 20 k-points): 14 s (bands at 56 k-points) and 23 s (bands at 21 k-points) on 16 vCPUs.", "r²SCAN+SOC single point with band energies (58 atoms, 20 k-points, with a search for the band edges over many further k-points): 2.8 min on 16 vCPUs (Intel Xeon).", "Together these used 67 vCPU-minutes."]}}